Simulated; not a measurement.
{"formula": "BaPd3Al5", "space_group": "Cmcm", "property": "Bader charges", "method": {"name": "r²SCAN, with Bader's analysis of the density", "program": "our DFT code", "known_error": "In our tests on over 100 crystals, our DFT code's and VASP's mean charges of an element differed by 0.01 e in the median, and by about 0.3 e at most, in perchlorates, where our DFT code's match a calculation with all the electrons."}, "notes": ["Sites are numbered by element in the order of the structure's list, and are given only where an element's atoms differ by 0.05 e or more.", "A Bader charge is not an oxidation state: in a salt it's usually smaller, and in an alloy it also counts how the atoms share the space.", "Our own script averages the atoms' charges, and gives any maximum of the density on a bond between two like atoms of a non-metal or metalloid to those atoms.", "Electrons between the atoms, as in an electride, count as an atom's unless the density has a maximum there."], "values": {"mean_charges_e": {"Ba": 1.3, "Pd": -2.74, "Al": 1.38}, "charges_of_unlike_sites_e": {"Pd1": -2.39, "Pd2": -2.91, "Al1": 1.46, "Al2": 1.37, "Al3": 1.35}, "mean_basin_volumes_Å3": {"Ba": 26.7, "Pd": 31.6, "Al": 10.6}}, "structure": {"cell": {"a": 4.192, "b": 12.956, "c": 12.86}, "sites": [["Ba", "4c", 0, 0.1657, 0.25], ["Pd", "4c", 0, 0.8843, 0.25], ["Pd", "8f", 0, 0.391, 0.5352], ["Al", "4a", 0, 0, 0], ["Al", "8f", 0, 0.1993, 0.5594], ["Al", "8f", 0, 0.4427, 0.1488]], "relaxed_in": "r²SCAN", "starting_structure": "a calculated one from the Alexandria database"}, "ground_state": {"method": "r²SCAN", "program": "our DFT code", "energy_above_hull_meV_per_atom": 22, "magnetic_order": "none"}, "run_times": {"this_property": ["Our DFT code, r²SCAN single point with Bader charges (18 atoms, 288 k-points): 25 s on 16 vCPUs (AMD EPYC)."]}}